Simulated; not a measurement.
{"formula": "KBr", "space_group": "Fm-3m", "property": "the optical frequencies, with the atoms that move in each", "method": {"name": "lattice dynamics at Γ, starting from the crystal as relaxed in BEEF-vdW", "program": "VASP 6.6.1", "run_in": "BEEF-vdW", "as_run": ["VASP calculated the vibrations at Γ from displacements in BEEF-vdW, for the relaxed crystal."], "in_general": "The harmonic frequencies at the zone centre of the primitive cell are calculated in the ground state's own method and magnetic order, for a metal or an insulator. They leave out the longitudinal shift, anharmonicity and the rest of the zone, so they can't show that a crystal is stable. Against 15 or more crystals' measurements, r²SCAN's and HSE06's highest frequency was typically 2 or 3% off, more if soft. Our DFT code gives the force constants, or VASP the forces on displaced atoms, from which our own scripts take them. The scripts impose the crystal's symmetry and the acoustic sum rule, and find the modes."}, "notes": ["VASP calculated the vibrations at Γ from displacements in BEEF-vdW, for the relaxed crystal."], "values": {"lowest_optical_vibration_at_Γ_in_cm⁻¹": 106, "highest_vibration_at_Γ_without_the_longitudinal_shift_in_cm⁻¹": 106}, "structure": {"cell": {"a": 6.766}, "sites": [["K", "4a", 0, 0, 0], ["Br", "4b", 0.5, 0.5, 0.5]], "relaxed_in": "BEEF-vdW", "starting_structure": "a measured one from the Crystallography Open Database"}, "notes_on_the_results": {"notes": ["Optical vibrations at Γ in cm⁻¹: 106 (×3). Its kinetic energy is 67% K and 33% Br. In a polar crystal these are the transverse frequencies.", "Each element's frequency in cm⁻¹, if one of its atoms moved in every primitive cell, all in step, with the other atoms held, as a root mean square over sites and directions: K 87 and Br 61. The root mean square of all the frequencies at Γ, with the three acoustic ones as zero, is 75 cm⁻¹."]}, "run_times": {"this_calculation": ["VASP, BEEF-vdW forces in one displaced cell for Γ phonons, 2 runs (2 atoms, 5×5×5 k-mesh): 23 to 24 s each on 16 vCPUs."]}}